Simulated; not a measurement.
{"formula": "Ag2CuMnO4", "space_group": "P2/m", "property": "magnetic ordering temperature, exchange couplings and magnons", "method": {"name": "r²SCAN+U (U = 3 eV on Cu and 1.7 eV on Mn) fit to collinear orders' energies, with a classical Monte Carlo", "program": "The DFT code and UppASD 6.0.2", "known_error": "On oxides and fluorides with a U it was mostly too low, and came within a quarter of the measured ordering temperature for 7 of 9 in our first test but only 1 of 11 in a second, where it gave 0.1 to 2 times the measured one, and it was far too high for a ferromagnetic iodide."}, "notes": ["The couplings are from the energies of collinear orders, with the relaxed crystal held. 32 runs were made, in cells of up to 32 atoms. The k-meshes have 48 to 192 points.", "The magnons are from linear spin-wave theory without anisotropy.", "Without a U, this fit gave KCuF₃ five times its measured temperature, so with spins on Cu its temperatures may be far too high.", "The Curie–Weiss temperature is much rougher than an ordering temperature, and can have the wrong sign where couplings compete.", "A coupling's neighbours are the number of such pairs that an atom of its first site has, on average.", "With a U the couplings and magnons may still be too strong. Classical spins order too low, which can hide that in the temperature.", "The remaining notes are on the crystal's structure and ground state.", "In our tests on ten oxides and oxychlorides of divalent Cu, the gap in r²SCAN with a U missed measured ones by 0.4 eV on average, and was from 1.0 too narrow to 0.4 too wide.", "r²SCAN+U can choose the wrong magnetic order, or give one to a crystal that really has none.", "Where Cu is beyond divalent, the gap and the moments can be false: r²SCAN with a U gave both to LaCuO₃, whose films are paramagnetic metals (Wang et al., arXiv:2504.07369, 2025)."], "caution": "Some of these results are doubtful; see the notes after them.", "structure": {"cell": {"a": 5.126, "b": 2.988, "c": 6.476, "beta": 106.74}, "sites": [["Ag", "1a", 0, 0, 0], ["Ag", "1e", 0.5, 0.5, 0], ["Cu", "1f", 0, 0.5, 0.5], ["Mn", "1g", 0.5, 0, 0.5], ["O", "2m", 0.139, 0, 0.3284], ["O", "2n", 0.3942, 0.5, 0.6549]], "relaxed_in": "r²SCAN+U (U = 3 eV on Cu and 1.7 eV on Mn)", "starting_structure": "a calculated one from the Materials Project"}, "values": {"neel_temperature_K": 47, "mean_field_temperature_K": 98, "curie_weiss_temperature_K": 89, "model_keeps_the_order": true, "magnon_bandwidth_meV": 39, "fastest_magnon_speed_km_per_s": 1.3, "slowest_magnon_speed_km_per_s": 1.0, "mean_spins_with_what_they_induce_μB": {"Cu": 1.0, "Mn": 3.0}, "chief_couplings": [{"pair": "Cu–Mn", "distance_Å": 2.97, "neighbours": 4, "spins": "parallel", "J_meV": 3.6}, {"pair": "Cu–Mn", "distance_Å": 5.16, "neighbours": 4, "spins": "parallel", "J_meV": -0.6}, {"pair": "Cu–Mn", "distance_Å": 6.42, "neighbours": 4, "spins": "opposed", "J_meV": -0.34}, {"pair": "Cu–Cu", "distance_Å": 2.99, "neighbours": 2, "spins": "parallel", "J_meV": 0.9}, {"pair": "Cu–Cu", "distance_Å": 5.93, "neighbours": 4, "spins": "parallel", "J_meV": -0.9}, {"pair": "Mn–Mn", "distance_Å": 2.99, "neighbours": 2, "spins": "parallel", "J_meV": 10.2}, {"pair": "Mn–Mn", "distance_Å": 5.13, "neighbours": 2, "spins": "parallel", "J_meV": -0.7}, {"pair": "Mn–Mn", "distance_Å": 5.93, "neighbours": 4, "spins": "parallel", "J_meV": 0.47}, {"pair": "Mn–Mn", "distance_Å": 5.98, "neighbours": 2, "spins": "parallel", "J_meV": -1.2}]}, "ground_state": {"method": "r²SCAN+U", "program": "dft", "energy_above_hull_meV_per_atom": 51, "magnetic_order": "antiferromagnetic"}, "notes_on_the_results": {"notes": ["They are fitted to E = −Σ J e·e over pairs of unit vectors, so a positive J favours parallel spins. There are 16 couplings, out to 7.1 Å, which take in those of longer bonds. Of the couplings, 7 are too small to tell from none, and taken as none. The fit misses the energies by 0.22 meV per spin, where those energies span 19 meV per spin. With only 8 of the couplings it misses by 0.56, so the others may be standing in for something else, and the results are rough.", "All of one atom's couplings add up to: Cu +11.5, Mn +32.1 meV. In such a sum each counts as positive where it favours this order. In the model, parallel spins lie 1.3 meV per spin above this order, with the structure held.", "In the model this order is stable against every small turn, so no spiral, canting or other order lies lower.", "With the same couplings, quantum spins that all had one S would have mean-field and Curie–Weiss temperatures (S + 1)/S times as large as these classical ones. But the model's moments differ in size, and if the real spins do too, no such factor holds.", "The remaining notes are on the crystal's structure and ground state.", "Started from a learned potential's guess instead, DFT relaxes the crystal into another form, with space group P2/m and 11.99 Å³ per atom, which is 47 meV per atom lower.", "The crystal lies 51 meV per atom above another structure of this formula, one from our own calculations in space group C2/m."]}, "run_times": {"this_property": ["r²SCAN+U single point, 30 runs (spin-polarised): from 10 s (16 atoms, 96 k-points) to 41 s (32 atoms, 60 k-points) on 16 vCPUs (AMD EPYC), summing to 11 min.", "r²SCAN+U single point, 2 runs (8 atoms, 192 k-points, spin-polarised): 16 to 18 s each on 4 vCPUs (AMD EPYC).", "UppASD, classical Heisenberg Monte Carlo temperature scan with the model's ground state and spin waves (4 spins and 40 couplings per cell, supercells of some thousands of spins): 37 s on 16 vCPUs (AMD EPYC).", "Together these used 3.2 vCPU-hours."]}}